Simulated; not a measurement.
{"formula": "YAg2SnS4", "space_group": "P2/m", "property": "optical response and colour of a metal", "method": {"name": "r²SCAN", "program": "dft", "known_error": "In our tests on 21 metals, its reflectance near 633 nm missed the measured one by 4 percentage points in the median, but by 19 to 28 in copper, TiN and AuAl₂, and in an earlier test by 38 in VN."}, "notes": ["The spectrum is that of independent particles, without local fields or spin–orbit coupling. The free electrons' damping isn't calculated, but taken as 0.1 eV. The transitions between bands are smeared by 0.1 eV, and their lifetimes, which would smooth peaks and dips, are left out.", "A reflectance is a flat surface's at normal incidence, and the colour is that of its mirror reflection in daylight. They and ε are means over polarisations. The film is free-standing and has that mean ε, and the sunlight is AM1.5G. The sphere is far smaller than the wavelength, and a value for a range is a mean over photon energy. The dip is the lowest clear local minimum from 390 to 750 nm, and its place is only rough.", "r²SCAN puts the filled d bands of Ag too high, so any transitions from them begin too low, in a true metal by some tenths of an eV.", "The lowest plasmon is taken as the first energy at which ε₁ rises through zero with an ε₂ under 2, or under 5 if that zero is sharp. The strongest peak of energy loss can lie far higher. Over 8 eV ε₁ often grazes zero, so the plasmon can be many eV wide, and another zero could have counted. Its energy hasn't been tested against measurement."], "values": {"unscreened_plasma_energy_of_free_electrons_eV": 3.24, "least_unscreened_plasma_energy_over_polarisations_eV": 2.5, "polarisation_of_plasmon_and_onset": "in the direction in which the crystal conducts best", "lowest_plasmon_eV": 15.51, "interband_onset_eV": 1.03, "reflectance_percent": {"450 nm": 26, "550 nm": 29, "633 nm": 33, "650 nm": 32}, "permittivity_at_633_nm": {"ε1": 10, "ε2": 6.8}, "dip_in_reflectance": {"wavelength_nm": 490, "reflectance_percent": 23}, "interband_ε2": {"0.5 eV": 0.0, "0.75 eV": 0.01, "1 eV": 0.63, "1.25 eV": 1.4, "1.5 eV": 1.8, "2 eV": 7.5, "3 eV": 4.7, "5 eV": 10}, "colour_CIELAB": {"L*": 61, "a*": 7, "b*": 6, "C*": 9}, "sunlight_absorbed_by_an_opaque_piece_percent": 69, "daylight_through_a_10_nm_film_percent": 51, "width_of_hyperbolic_range_eV": 0.21, "absorption_of_a_small_sphere_in_water_um2_per_um3": {"400 to 700 nm": 9.5, "700 to 1350 nm": 6.5}, "mean_interband_ε2_from_800_to_2500_nm": 0.78}, "structure": {"cell": {"a": 6.617, "b": 3.937, "c": 6.882, "beta": 110.5}, "sites": [["Ag", "1a", 0, 0, 0], ["Ag", "1f", 0, 0.5, 0.5], ["Y", "1e", 0.5, 0.5, 0], ["Sn", "1g", 0.5, 0, 0.5], ["S", "2m", 0.2586, 0, 0.7484], ["S", "2n", 0.252, 0.5, 0.2495]], "relaxed_in": "r²SCAN", "starting_structure": "a calculated one from the Alexandria database"}, "ground_state": {"method": "r²SCAN", "program": "dft", "energy_above_hull_meV_per_atom": 45, "magnetic_order": "none"}, "notes_on_the_results": {"notes": ["The free electrons' plasma energy is 3.24 eV (3.9 at 4° from c, 3.2 along b and 2.5 nearly perpendicular to the bc plane). The plasmon is given for light polarised in the direction in which the crystal conducts best. That polarisation's ε₁ first rises through zero at 1.15 eV, but with an ε₂ of 2.5 that is too damped to count as a plasmon. With such a loss a zero counts only if its width is under a fifth of its energy, and this one's width is 0.30 eV, which depends on the assumed damping. The lowest zero that is sharp, or has little loss, is the plasmon at 15.51 eV.", "Up to 8 eV, the mean ε₂ of the transitions between bands has local peaks of 8.7 at 2.1 eV and 11 at 4.8 eV. For light polarised in the direction in which the crystal conducts best, the ε₂ of the transitions between bands first reaches 1 at 1.03 eV. A clear window, in which it stays under 1 just above the plasmon, is looked for only where the plasmon lies under 5 eV.", "At 633 nm, depending on the polarisation, the reflectance runs from 31 to 37%, a contrast of 6 points.", "Between 0.5 and 5 eV, a small sphere of it in water absorbs with its most prominent peak at 1.00 eV, where its cross-section for each volume is 19 μm² per μm³ and ε is −3.5 + 2.3i for the polarisation that absorbs most. By 5 eV that cross-section has risen further, to 36. The sphere's plasmon needs ε₁ near −3.5 and a small ε₂.", "From 0.83 eV to 1.04 eV the crystal is hyperbolic: ε₁ is negative for one polarisation and positive for another, and in both larger in size than ε₂. The loss matters least at 0.91 eV, where ε is −6.8 + 2.3i at 3° from c and 2.8 + 0.91i nearly perpendicular to the bc plane. Its lower end is set by the positive ε₁, and just beyond it ε is 0.93 + 1.1i nearly perpendicular to the bc plane. Its upper end is set by the negative ε₁, and just beyond it ε is −2.1 + 2.4i at 3° from c."]}, "run_times": {"this_property": ["r²SCAN single point with independent-particle optics (8 atoms, 378 k-points, 98 bands, k·p interpolation between the k-points): 96 s on 4 vCPUs (AMD EPYC)."]}}